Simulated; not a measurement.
{"formula": "Zr4Co2N", "space_group": "Fd-3m", "property": "phonon-limited electrical resistivity", "method": {"name": "An attempt at harmonic phonons and their coupling to each spin's electrons by linear response in PBEsol, without spin–orbit coupling", "program": "dft", "known_error": "It leaves out magnons and disorder of the spins, and in our tests it gave 0.24 to 0.79 times the measured resistivities of seven magnets that are ordered at 300 K, and Fe's current a polarisation of 21%, against 77% measured in a film (arXiv:2412.20531)."}, "notes": ["It's in PBEsol since we don't run r²SCAN's linear response on magnets.", "The remaining notes are on the crystal's structure and ground state.", "r²SCAN can give a metal moments that are too large, or that the real one lacks, and can choose the wrong order."], "values": {"resistivity_300K_microohm_cm": null}, "structure": {"origin_choice": 2, "cell": {"a": 12.167}, "sites": [["Zr", "16c", 0, 0, 0], ["Zr", "48f", 0.4396, 0.125, 0.125], ["Co", "32e", 0.2096, 0.2096, 0.2096], ["N", "16d", 0.5, 0.5, 0.5]], "relaxed_in": "r²SCAN", "starting_structure": "a calculated one from the Materials Project"}, "ground_state": {"method": "r²SCAN", "program": "dft", "energy_above_hull_meV_per_atom": 55, "magnetic_order": "antiferromagnetic"}, "notes_on_the_results": {"notes": ["No value is given. PBEsol loses its moments, so the response would be of another state than the ground state's. Either state may be the real one."]}, "run_times": {"this_property": ["PBEsol single point, 2 runs (28 atoms): 26 s (3×3×3 k-mesh, spin-polarised) and 27 s (6×6×6 k-mesh) on 4 vCPUs (Intel Xeon).", "PBEsol single point (28 atoms, 6×6×6 k-mesh, spin-polarised): 20 s on 16 vCPUs (AMD EPYC).", "PBEsol relaxation (28 atoms, 5×5×5 k-mesh, 6 steps): 11 s on 16 vCPUs (AMD EPYC).", "Together these used 12 vCPU-minutes."]}}